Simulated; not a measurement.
{"formula": "CoSn2", "space_group": "I4/mcm", "property": "phonon-limited electrical resistivity", "method": {"name": "An attempt at harmonic phonons and their coupling to the electrons by linear response in r²SCAN, without spin–orbit coupling, and then at the Boltzmann equation, whose result our own script scales to the converged plasma energy", "program": "dft", "known_error": "In our tests it gave 0.35 to 1.6 times the measured resistivities of 37 compounds, and typically 0.85 times."}, "notes": ["The remaining notes are on the crystal's structure and ground state.", "A real form can lie above another if it is made at high pressure or temperature. DFT can also misrank two forms, as r²SCAN puts rutile above anatase, and hcp Co above bcc.", "r²SCAN puts the magnetic metals Cr, Fe and Co too low in energy beside many of their compounds, so one that has been made can seem unstable, most of all where that element is among its competing phases. r²SCAN puts grey tin, the reference for Sn, about 0.1 eV per atom too far below white tin, the metal (against the real difference in Mehl et al., arXiv:2010.07168). So a metal's formation energy can be about 0.1 eV too high for each Sn atom, as our fit to measured intermetallics also finds, with a wide scatter. That changes its energy above the hull only where elemental Sn is a competing phase.", "r²SCAN can give a metal moments that are too large, or that the real one lacks, and can choose the wrong order."], "caution": "Some of these results are doubtful; see the notes after them.", "values": {"resistivity_300K_microohm_cm": null}, "structure": {"cell": {"a": 6.32, "c": 5.452}, "sites": [["Co", "4a", 0, 0, 0.25], ["Sn", "8h", 0.1671, 0.6671, 0]], "relaxed_in": "r²SCAN", "starting_structure": "a measured one from the Crystallography Open Database"}, "ground_state": {"method": "r²SCAN", "program": "dft", "energy_above_hull_meV_per_atom": 112, "magnetic_order": "antiferromagnetic"}, "notes_on_the_results": {"notes": ["No value is given. The ground state has moments, which a run in PBEsol didn't keep, and this calculation is of the crystal without them.", "The run's numbers follow all the same. They may be far off.", "The DFT code relaxed the crystal again in r²SCAN, where its volume is 0.7% smaller. Linear response gave its harmonic phonons and their coupling to the electrons, on a mesh that stands for a supercell 16 Å wide. The electrons' smearing of 0.4 eV, with which the phonons were calculated, can hide a weak charge-density wave. For the sums over the Fermi surface, the phonons and their coupling were interpolated onto a much denser mesh.", "By the Boltzmann equation, phonons give a perfect crystal 12.8 μΩ cm at 300 K, as the inverse of its mean conductivity. It is 10.6 in the plane of a and b, and 22.0 along c.", "Carriers, in r²SCAN: a plasma energy of 4.61 eV, 0.44 states per eV per atom at the Fermi level, and a root mean square speed of 0.58 × 10⁶ m/s. The plasma energy is a root mean square over directions. It is 4.94 in the plane of a and b, and 3.85 along c.", "Scattering: λ = 0.24, and λ_tr = 0.24 with each collision counted by how much it turns the current. Half of λ_tr comes from phonons under 15.8 meV. The lifetime, by Drude's formula, is 18.0 fs.", "In μΩ cm, the resistivity is 1207 λ_tr over the square of the plasma energy in eV, times 0.97 for how fully 300 K excites the phonons, and times 0.97 for the rest: the current favours the states that scatter least, and the bands change within kT of the Fermi level. With only the temperature and the phonons' excitation changed, as in Ziman's formula, it rises by 0.356% per K at 300 K, and falls to 2.1 μΩ cm at 77 K, where that formula errs high. Half of the resistivity at 77 K comes from phonons under 14.1 meV.", "The mean free path, weighted by the current, is 12.3 nm. A square wire 8 nm wide along a, the best of three directions at right angles, would have 29.0 μΩ cm, if its walls scatter every electron diffusely. Wires in other directions may differ: in our two tests on cubic metals, they gave up to 7% more in NiAl, and about twice as much in ReO₃.", "By Drude's formula, the resistivity is scaled from the plasma energy on the Fermi surface's mesh to the converged one. The mean free path isn't scaled, and its change with the mesh isn't given. With an eighth of the points on the mesh for the Fermi surface, the resistivity comes out within 1%, and the wire's differs by 5%. The full mesh's density of states is within 3% of the converged one. The phonons' own mesh wasn't refined. The phonons were calculated directly at none of the wavevectors that would double the primitive cell, so an instability there could be missed.", "The remaining notes are on the crystal's structure and ground state.", "Another structure of this formula, one built by analogy with a form of IrSn₂, in space group Fm-3m, lies 55 meV per atom below the crystal."]}, "run_times": {"this_property": ["r²SCAN single point, 2 runs (6 atoms): 6 s (5×5×5 k-mesh) and 9 s (768 k-points) on 4 vCPUs (AMD EPYC).", "r²SCAN relaxation (6 atoms, 7×7×7 k-mesh, 4 steps): 13 s on 4 vCPUs (AMD EPYC).", "r²SCAN DFPT electron–phonon coupling with its ground state, Boltzmann resistivity and Eliashberg equations (6 atoms, 6×6×6 k-mesh, 3×3×3 q-mesh, 16×16×16 fine k- and q-mesh): 39 min on 60 vCPUs (Intel Xeon).", "Together these used 39 vCPU-hours."]}}